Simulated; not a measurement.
{"formula": "V5W3O20", "space_group": "P1", "property": "band gap and magnetic moments under pressure", "method": {"name": "r²SCAN+U (U = 1 eV on V and 3 eV on W), from cells of slightly less and more volume with the shape and atoms relaxed, at 0 K", "program": "dft", "known_error": "In our tests of r²SCAN on nine mostly stiff crystals without moments, the gap's dE/d ln V was on average 1.0 eV from the measured one and its dE/dP 7 meV per GPa, though a soft crystal's error per GPa can be many times that, and those tests say nothing of a magnet's slopes."}, "notes": ["The slopes leave out spin–orbit coupling, which can change them.", "The remaining notes are on the crystal's structure and ground state.", "r²SCAN+U can choose the wrong magnetic order, or give one to a crystal that really has none.", "A U can give moments to a compound with one d electron that really has none, as it does the metal SrVO₃, and VO₂, whose ions really pair."], "caution": "The crystal's structure or ground state is in some doubt; see the notes after the results.", "values": {"gap_slope_with_pressure_meV_per_GPa": -19.0, "gap_slope_with_log_volume_eV": 2.15, "least_direct_gap_slope_with_log_volume_eV": 1.67, "log_moment_slope_with_log_volume": 0.18, "hydrostatic_bulk_modulus_GPa": 113}, "structure": {"cell": {"a": 3.942, "b": 7.429, "c": 12.673, "alpha": 73.14, "beta": 89.31, "gamma": 89.91}, "sites": [["V", "1a", 0, 0, 0], ["V", "1a", 0.0118, 0.5112, 0.9829], ["V", "1a", 0.0206, 0.0081, 0.4862], ["V", "1a", 0.8245, 0.3417, 0.8028], ["V", "1a", 0.8318, 0.8564, 0.2914], ["W", "1a", 0.8414, 0.8564, 0.7863], ["W", "1a", 0.8494, 0.3599, 0.2839], ["W", "1a", 0.9937, 0.5047, 0.5007], ["O", "1a", 0.3986, 0.8546, 0.7892], ["O", "1a", 0.4048, 0.3576, 0.2916], ["O", "1a", 0.4067, 0.0088, 0.9874], ["O", "1a", 0.4238, 0.3529, 0.7936], ["O", "1a", 0.4251, 0.857, 0.29], ["O", "1a", 0.4179, 0.507, 0.9887], ["O", "1a", 0.4264, 0.0067, 0.4909], ["O", "1a", 0.438, 0.5054, 0.4963], ["O", "1a", 0.9097, 0.0988, 0.8083], ["O", "1a", 0.9094, 0.2671, 0.9533], ["O", "1a", 0.915, 0.5886, 0.8207], ["O", "1a", 0.9122, 0.4328, 0.1404], ["O", "1a", 0.9168, 0.7842, 0.9524], ["O", "1a", 0.9157, 0.9225, 0.6413], ["O", "1a", 0.9227, 0.7666, 0.4573], ["O", "1a", 0.9228, 0.2787, 0.4628], ["O", "1a", 0.9239, 0.5837, 0.3253], ["O", "1a", 0.9273, 0.4377, 0.6468], ["O", "1a", 0.9268, 0.9329, 0.1365], ["O", "1a", 0.926, 0.0974, 0.3239]], "relaxed_in": "r²SCAN+U (U = 1 eV on V and 3 eV on W)", "starting_structure": "a calculated one from the Alexandria database"}, "ground_state": {"method": "r²SCAN+U", "program": "dft", "energy_above_hull_meV_per_atom": 26, "band_gap_eV": 0.65, "band_gap_with_spin_orbit_eV": 0.65, "magnetic_order": "ferromagnetic", "kind_of_order_is_decided_in_this_method": false}, "notes_on_the_results": {"notes": ["With 2% less and more volume (steps of 0.02 in ln V), and the shape and atoms relaxed, in the same magnetic order, the pressure changes by +2.53 and −1.99 GPa, which is a bulk modulus of 113 GPa. Each 1% of volume changes a by 0.66%, b by 0.17% and c by 0.17%, and the angles too.", "The r²SCAN+U gap changes by −41 meV when squeezed and by +44 meV when stretched, so dE/d ln V is 2.15 eV and dE/dP is −19.0 meV per GPa.", "The least direct gap changes by −33 meV when squeezed and by +34 meV when stretched, so its dE/d ln V is 1.67 eV and its dE/dP is −14.8 meV per GPa.", "The integral of the spin density's size, which is 0.16 μB per atom, changes by −0.40% when squeezed and by +0.34% when stretched, so d ln m/d ln V is 0.18. The net moment doesn't change.", "The remaining notes are on the crystal's structure and ground state.", "The magnetic order is undecided, since the lowest states are too close to rank with confidence.", "The gap depends on the order: in r²SCAN+U and on the same k-points, another state, with opposed spins and no net moment, has a gap that is 0.13 eV wider."]}, "run_times": {"this_property": ["r²SCAN+U relaxation in a fixed cell, 11 runs (28 atoms, 140 k-points, spin-polarised): from 3.8 min (4 steps) to 11 min (8 steps) on 16 vCPUs (AMD EPYC), summing to 84 min.", "r²SCAN+U single point with band energies, 3 runs (28 atoms, 140 k-points, bands at 63 k-points, spin-polarised): 93 s to 1.9 min each on 16 vCPUs (AMD EPYC), summing to 5.2 min.", "Together these used 24 vCPU-hours."]}}